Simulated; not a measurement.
{"formula": "ZnP4O11", "space_group": "P-1", "property": "surface energy and band edges", "of": {"face": "(0 1 0)", "termination": "O, with O at 0.99 Å, 2 O at 1.09 Å, P at 1.30 Å, PO at 1.51 Å, P at 1.64 Å and O at 2.02 Å beneath it as cut"}, "method": {"name": "r²SCAN on a slab, with HSE06 for the band edges that are marked so", "program": "dft", "known_error": "In our tests on ten faces, ionisation energies were on average 0.4 eV off in HSE06 and 0.8 in r²SCAN, and up to 1.1 and 1.7 too low (MgO), and seven faces' affinities 0.3 and 0.4 eV off on average, and up to 0.9 and 1.2; the surface energy is untested."}, "notes": ["The cut parts groups that share a corner in the crystal, and leaves the bridging O on only one of them. Such a face may bond again in a way that wasn't found, and lie much lower.", "The band edges are the crystal's own, and leave out the face's states in the gap.", "The cut isn't flat, but goes round some atoms.", "The cut breaks 4.3 Zn–O (2.12 to 2.25 Å) and 2.2 P–O (1.61 Å) bonds per nm², for the two new faces together.", "The slab is bare and stoichiometric. A learned potential (PET-OMat) chose its cut and starting positions, from which r²SCAN relaxed it, with its middle held. A reconstruction may have been missed.", "The remaining notes are on the crystal's structure and ground state.", "The gap in r²SCAN is typically 20 to 30% too narrow, by our tests."], "caution": "Some of these results are doubtful; see the notes after them.", "values": {"surface_energy_J_per_m2": 0.73, "ionisation_energy_eV": 8.99, "electron_affinity_eV": 3.46, "ionisation_energy_hse06_eV": 9.99, "electron_affinity_hse06_eV": 3.09, "gap_at_face_eV": 3.12, "filled_surface_states_above_valence_top_eV": 0.89, "empty_surface_states_below_conduction_bottom_eV": 1.52, "tensile_surface_stress_averaged_over_directions_N_per_m": 0.5, "outer_atoms_move_out_from_slab_middle_A": {"O": -0.05}}, "structure": {"cell": {"a": 9.141, "b": 9.206, "c": 10.617, "alpha": 109.11, "beta": 108.18, "gamma": 90.89}, "sites": [["Zn", "2i", 0.2275, 0.2717, 0.0026], ["Zn", "2i", 0.2551, 0.7827, 0.5209], ["P", "2i", 0.091, 0.4504, 0.2538], ["P", "2i", 0.0957, 0.2282, 0.4102], ["P", "2i", 0.0945, 0.9025, 0.2581], ["P", "2i", 0.2387, 0.5752, 0.8864], ["P", "2i", 0.2626, 0.915, 0.0561], ["P", "2i", 0.4136, 0.1104, 0.7871], ["P", "2i", 0.4332, 0.2482, 0.5728], ["P", "2i", 0.4436, 0.5887, 0.7251], ["O", "2i", 0.032, 0.7577, 0.5341], ["O", "2i", 0.0579, 0.1942, 0.8096], ["O", "2i", 0.0779, 0.0841, 0.2746], ["O", "2i", 0.0801, 0.3387, 0.1131], ["O", "2i", 0.0873, 0.5252, 0.7523], ["O", "2i", 0.1397, 0.3671, 0.371], ["O", "2i", 0.1842, 0.8582, 0.1446], ["O", "2i", 0.1901, 0.6011, 0.322], ["O", "2i", 0.1937, 0.033, 1.0011], ["O", "2i", 0.2028, 0.9101, 0.3968], ["O", "2i", 0.2424, 0.5133, 0.9975], ["O", "2i", 0.25, 0.2272, 0.531], ["O", "2i", 0.2614, 0.7594, 0.9334], ["O", "2i", 0.2904, 0.9825, 0.6898], ["O", "2i", 0.3176, 0.643, 0.6324], ["O", "2i", 0.3703, 0.5262, 0.8222], ["O", "2i", 0.3899, 0.2361, 0.9053], ["O", "2i", 0.4059, 0.3147, 0.1881], ["O", "2i", 0.437, 0.9678, 0.1491], ["O", "2i", 0.4816, 0.4268, 0.6314], ["O", "2i", 0.4866, 0.1936, 0.7021], ["O", "2i", 0.4963, 0.1735, 0.4602]], "relaxed_in": "r²SCAN", "starting_structure": "a calculated one from the Materials Project", "slab": {"atoms": 192, "thickness_A": 25.9, "surface_cell": {"a": 9.14, "b": 10.62, "gamma": 71.8}}}, "ground_state": {"method": "r²SCAN", "program": "dft", "energy_above_hull_meV_per_atom": 0, "magnetic_order": "none"}, "notes_on_the_results": {"notes": ["The face's states suggest that broken P–O bonds are left dangling, and a face that rebonds can have a far lower energy and other band edges.", "Another cut of this face gives 0.55 J/m²."]}, "run_times": {"this_property": ["The learned potential PET-OMat, first guess at the structure, which DFT may not use (64 atoms): 20 s on 4 vCPUs (Intel Xeon).", "The learned potential PET-OMat, screening and relaxations of candidate slabs, 4 runs: from 5.8 min (at most 128 atoms, 1 face) to 40 min (at most 128 atoms, 12 faces) on 16 vCPUs (AMD EPYC), summing to 79 min.", "r²SCAN relaxation in a fixed cell, 7 runs (4 k-points, cell with vacuum): from 52 s (128 atoms, 9 steps) to 7.6 min (192 atoms, 12 steps) on 16 vCPUs, summing to 22 min.", "r²SCAN relaxation in a fixed cell (128 atoms, 4 k-points, cell with vacuum, 9 steps): 8 s on one H100 GPU.", "r²SCAN single point, 3 runs: from 43 s (64 atoms, 18 k-points) to 1.7 min (128 atoms, 6 k-points, cell with vacuum) on 4 vCPUs, summing to 3.3 min.", "r²SCAN single point, 11 runs: from 17 s (64 atoms, 3×3×3 k-mesh) to 2.2 min (192 atoms, 9 k-points, cell with vacuum) on 16 vCPUs, summing to 11 min.", "r²SCAN single point with band energies, 6 runs: from 12 s (64 atoms, 8 k-points, bands at 1 k-point) to 6.4 min (192 atoms, 6 k-points, bands at 14 k-points, cell with vacuum) on 16 vCPUs, summing to 20 min.", "HSE06 single point with band energies (64 atoms, 8 k-points, bands at 2 k-points): 62 s on 32 vCPUs (Intel Xeon).", "HSE06 single point, 3 runs (128 atoms, 4 k-points, cell with vacuum): 2.2 to 4.4 min each on 16 vCPUs, summing to 10 min.", "Together these used 39 vCPU-hours and 8 s of an H100.", "These runs were for 4 cuts of its faces together."]}}